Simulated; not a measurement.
{"formula": "Ca3Ni8Ga", "space_group": "R3m", "property": "relaxed structure and formation energy", "method": {"name": "r²SCAN", "program": "dft", "known_error": "On magnetic metals in our tests, it missed measured formation enthalpies by 0.08 eV per atom and volumes by 2% on average. Its competing phases and elements may have used any of our builds. Put on one zero, their energies agreed within 0.13 meV per atom in nine of ten, but about one magnetic run in fifty ended in another state."}, "notes": ["A learned potential took the relaxation's first steps, and DFT finished it. No distortion of lower symmetry was looked for, except any that an order of spins or orbitals brings, so the crystal may be unstable against one.", "The hull is built from a list of measured and predicted phases of these elements, in the same method. Most of those were relaxed by a learned potential and then loosely by DFT, which in a few left the potential's cell as it was.", "In our tests the cohesive energies of 22 transition metals missed by 0.4 eV per atom on average, and a compound carries its elements' errors in proportion.", "The states at the Fermi level are averaged over about 0.1 eV.", "A label such as Ca1 counts that element's sites, in the structure's order.", "The formation energy is relative to fcc Ca, ferromagnetic fcc Ni and α-Ga.", "Our list of phases has no other structure of this formula, so none was compared."], "caution": "Some of these results are doubtful; see the notes after them.", "values": {"formation_energy_eV_per_atom": -0.138, "energy_above_hull_meV_per_atom": 67, "cohesive_energy_eV_per_atom": 4.0, "band_gap_eV": 0.0, "states_at_fermi_level_per_eV_per_atom": 0.55, "unenhanced_sommerfeld_coefficient_mJ_per_K2_per_mol_of_atoms": 1.31, "density_g_per_cm3": 6.43, "volume_Å3_per_atom": 14.19, "magnetic_order": "ferromagnetic", "kind_of_order_is_decided_in_this_method": false, "net_moment_μB_per_formula_unit": 1.23, "dimensions_of_bonding": 3, "is_polar": true, "nearest_neighbours_Å": {"Ni–Ni": 2.4, "Ni–Ga": 2.77, "Ca–Ni": 2.78}, "neighbours": {"Ca1": "12 Ni (3 at 2.78 and 9 at 2.89 Å), 3 Ga at 2.99 Å and 1 Ca at 3.09 Å", "Ca2": "12 Ni (3 at 2.89, 6 at 2.93 and 3 at 2.96 Å) and 4 Ca (3 at 3.06 and 1 at 3.09 Å)", "Ca3": "12 Ni (6 at 2.87, 3 at 2.92 and 3 at 3.07 Å), 1 Ga at 2.97 Å and 3 Ca at 3.06 Å", "Ni1": "6 Ni (3 at 2.40 and 3 at 2.44 Å), 3 Ga at 2.88 Å and 3 Ca at 2.89 Å [icosahedron]", "Ni2": "6 Ni (3 at 2.51 and 3 at 2.52 Å) and 6 Ca (3 at 2.89 and 3 at 2.92 Å) [icosahedron]", "Ni3": "6 Ni at 2.40 to 2.52 Å, 4 Ca (1 at 2.78, 2 at 2.87 and 1 at 2.96 Å) and 2 Ga at 2.89 Å [icosahedron]", "Ni4": "6 Ni at 2.42 to 2.52 Å, 1 Ga at 2.77 Å and 5 Ca (2 at 2.89, 2 at 2.93 and 1 at 3.07 Å) [icosahedron]", "Ga": "12 Ni (3 at 2.77, 3 at 2.88 and 6 at 2.89 Å) and 4 Ca (1 at 2.97 and 3 at 2.99 Å)"}, "lowest_mixture_of_other_formulas": [{"formula": "CaNi3", "space_group": "R-3m", "share_of_atoms": 0.741, "formation_energy_eV_per_atom": -0.115, "structure_is_from": "the Materials Project"}, {"formula": "Ca3Ni4Ga4", "space_group": "I-43m", "share_of_atoms": 0.204, "formation_energy_eV_per_atom": -0.508, "structure_is_from": "the Materials Project"}, {"formula": "CaNi4Ga", "space_group": "Cmmm", "share_of_atoms": 0.056, "formation_energy_eV_per_atom": -0.284, "structure_is_by_analogy": true}], "energy_above_that_mixture_meV_per_atom": 67}, "structure": {"cell": {"a": 4.936, "c": 24.211}, "sites": [["Ca", "3a", 0, 0, 0], ["Ca", "3a", 0, 0, 0.1275], ["Ca", "3a", 0, 0, 0.5072], ["Ni", "3a", 0, 0, 0.3143], ["Ni", "3a", 0, 0, 0.8149], ["Ni", "9b", 0.1655, 0.8345, 0.9013], ["Ni", "9b", 0.1701, 0.8299, 0.3953], ["Ga", "3a", 0, 0, 0.63]], "relaxed_in": "r²SCAN", "before_relaxation": {"source": "a calculated one from the Alexandria database", "space_group": "R3m", "cell": {"a": 4.996, "c": 24.431}, "sites": [["Ca", "3a", 0, 0, 0], ["Ca", "3a", 0, 0, 0.1273], ["Ca", "3a", 0, 0, 0.5068], ["Ni", "3a", 0, 0, 0.3144], ["Ni", "3a", 0, 0, 0.815], ["Ni", "9b", 0.1658, 0.8342, 0.901], ["Ni", "9b", 0.1699, 0.8301, 0.3956], ["Ga", "3a", 0, 0, 0.6293]]}}, "notes_on_the_results": {"notes": ["Another state ties with parallel spins, which are shown by convention.", "The magnetic order is undecided, since the lowest states are too close to rank with confidence. DFT often gives a metal weak moments that the real one lacks, so this one's may not be real."]}, "run_times": {"relaxation_and_ground_state": ["The learned potential PET-OMat, first guess at the structure, which DFT may not use (12 atoms): 10 s on 4 vCPUs (AMD EPYC).", "r²SCAN single point, 11 runs (12 atoms): from 10 s (64 k-points, spin-polarised) to 46 s (196 k-points, spin-polarised, light settings) on 4 vCPUs (AMD EPYC), summing to 5.8 min.", "r²SCAN single point, 44 runs (spin-polarised): from 13 s (24 atoms, 98 k-points, light settings) to 46 s (24 atoms, 256 k-points) on 16 vCPUs, summing to 17 min.", "r²SCAN relaxation (12 atoms, 256 k-points, spin-polarised, 5 steps): 25 s on 16 vCPUs (AMD EPYC).", "r²SCAN single point with band energies (12 atoms, 512 k-points, bands at 150 k-points, spin-polarised): 38 s on 16 vCPUs (AMD EPYC).", "Together these used 5.1 vCPU-hours."]}}